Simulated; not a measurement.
{"formula": "KPb2Br5", "space_group": "I4/mcm", "property": "surface energy and band edges", "of": {"face": "(1 1 2)", "termination": "half a plane of Br, with half a plane of K2Pb2 at 1.27 Å, Br at 1.41 Å, half a plane of Br at 2.54 Å and Pb at 2.74 Å beneath it as cut"}, "method": {"name": "r²SCAN+rVV10 on a slab, with HSE06 for the band edges that are marked so", "program": "dft", "known_error": "In our tests on ten faces, ionisation energies were on average 0.4 eV off in HSE06 and 0.8 in r²SCAN, and up to 1.1 and 1.7 too low (MgO), and seven faces' affinities 0.3 and 0.4 eV off on average, and up to 0.9 and 1.2; the surface energy is untested."}, "notes": ["The band edges are the crystal's own, and leave out the face's states in the gap.", "The cut isn't flat, but goes round some atoms.", "The cut breaks 9.2 K–Br (3.51 to 3.53 Å) and 9.2 Pb–Br (3.13 to 3.32 Å) bonds per nm², for the two new faces together.", "The slab is bare and stoichiometric. A learned potential (PET-OMat) chose its cut and starting positions, from which r²SCAN+rVV10 relaxed it, with its middle held. A reconstruction may have been missed.", "The remaining notes are on the crystal's structure and ground state.", "Without spin–orbit coupling, the gap in r²SCAN+rVV10 of a halide of Tl or Pb is typically about 10% too narrow.", "With spin–orbit coupling a gap in r²SCAN+rVV10 is usually too narrow, so it needn't be nearer the real one than the gap without."], "values": {"surface_energy_J_per_m2": 0.3, "ionisation_energy_eV": 6.32, "electron_affinity_eV": 3.01, "ionisation_energy_hse06_eV": 6.64, "electron_affinity_hse06_eV": 2.86, "gap_at_face_eV": 3.2, "empty_surface_states_below_conduction_bottom_eV": 0.11, "tensile_surface_stress_averaged_over_directions_N_per_m": 0.1, "outer_atoms_move_out_from_slab_middle_A": {"Br": -0.12}}, "structure": {"cell": {"a": 8.353, "c": 14.127}, "sites": [["K", "4a", 0, 0, 0.25], ["Pb", "8h", 0.1622, 0.6622, 0], ["Br", "4c", 0, 0, 0], ["Br", "16l", 0.156, 0.656, 0.3596]], "relaxed_in": "r²SCAN+rVV10", "starting_structure": "a calculated one from the Materials Cloud three-dimensional crystals database, as copied in the data set Massive Atomic Diversity", "slab": {"atoms": 80, "thickness_A": 22.7, "surface_cell": {"a": 9.21, "b": 11.81, "gamma": 90.0}}}, "ground_state": {"method": "r²SCAN+rVV10", "program": "dft", "energy_above_hull_meV_per_atom": 0, "magnetic_order": "none"}, "notes_on_the_results": {"notes": ["The values leave out spin–orbit coupling, which takes the crystal's gap from 3.31 to 2.72 eV, and can move both band edges.", "Another cut of this face gives 0.3 J/m²."]}, "run_times": {"this_property": ["The learned potential PET-OMat, first guess at the structure, which DFT may not use (16 atoms): 10 s on 4 vCPUs (AMD EPYC).", "The learned potential PET-OMat, screening and relaxations of candidate slabs, 3 runs (at most 128 atoms): from 1.7 min (1 face) to 12 min (13 faces) on 16 vCPUs (AMD EPYC), summing to 16 min.", "r²SCAN+rVV10 relaxation in a fixed cell, 8 runs (4 k-points, cell with vacuum): from 21 s (48 atoms, 4 steps) to 98 s (96 atoms, 6 steps) on 16 vCPUs (AMD EPYC), summing to 7.9 min.", "r²SCAN+rVV10 single point, 12 runs: from 11 s (32 atoms, 9 k-points, cell with vacuum) to 56 s (96 atoms, 6 k-points, cell with vacuum) on 16 vCPUs (AMD EPYC), summing to 5.5 min.", "r²SCAN+rVV10 single point, 3 runs: from 13 s (16 atoms, 36 k-points) to 30 s (32 atoms, 4 k-points, cell with vacuum) on 4 vCPUs (AMD EPYC), summing to 61 s.", "r²SCAN+rVV10 single point with band energies, 4 runs (cell with vacuum): from 27 s (48 atoms, 9 k-points, bands at 11 k-points) to 2.7 min (96 atoms, 6 k-points, bands at 14 k-points) on 16 vCPUs (AMD EPYC), summing to 6.8 min.", "r²SCAN+rVV10 single point with band energies (16 atoms, 16 k-points, bands at 1 k-point): 8 s on 4 vCPUs (AMD EPYC).", "HSE06 single point with band energies (16 atoms, 16 k-points, bands at 1 k-point): 18 s on 16 vCPUs (AMD EPYC).", "HSE06 single point, 4 runs (cell with vacuum): from 55 s (32 atoms, 4 k-points) to 2.5 min (48 atoms, 4 k-points) on 16 vCPUs (AMD EPYC), summing to 7.5 min.", "Together these used 12 vCPU-hours.", "These runs were for 4 cuts of its faces together."]}}